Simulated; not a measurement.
{"formula": "Rb4OBr2", "space_group": "I4/mmm", "property": "Seebeck coefficient against doping and temperature", "of": {"carriers": "electrons"}, "method": {"name": "Boltzmann equation at a constant relaxation time, on r²SCAN's bands with spin–orbit coupling and without rVV10", "program": "The DFT code and BoltzTraP2 26.3.1", "known_error": "In our tests on 18 doped crystals with gaps under 1 eV in r²SCAN, it missed 76 measured coefficients by 24 μV/K in the median, and nine in ten by under 100. Our checks add no k-points between the lines that a note describes, so a value can occasionally be off by several times what they show, above all where many bands cross near an edge, as in a supercell."}, "notes": ["Each mass is that of one parabolic band with as many electrons and the same conductivity or Seebeck coefficient. Those are of the electrons alone, and count the undoped crystal's own among them.", "The values without an axis are for grains of all orientations side by side.", "While one sign of carrier conducts, the coefficient depends on how the relaxation time changes with energy, and not on its length. The second set of values has scattering in proportion to the density of states, which in doped crystals missed measurements by more, nearly always falling short, and sometimes had the wrong sign.", "The highest power factor is sought among the dopings of 10¹⁷ to 10²¹ per cm³ that give the coefficient the carriers' own sign, and leave the Fermi level within 0.5 eV of the gap.", "Doping only moves the Fermi level in the static crystal's bands, which is crude at 10²¹ per cm³. Phonon drag and polarons are left out, and whether the crystal can be so doped or so heated isn't calculated."], "caution": "Some of these results are doubtful; see the notes after them.", "structure": {"cell": {"a": 5.376, "c": 17.127}, "sites": [["Rb", "4c", 0, 0.5, 0], ["Rb", "4e", 0, 0, 0.1555], ["O", "2a", 0, 0, 0], ["Br", "4e", 0, 0, 0.3584]], "relaxed_in": "r²SCAN+rVV10", "starting_structure": "a measured one from the Crystallography Open Database"}, "values": {"net_doping_per_cm3": [1e+18, 1e+19, 1e+20, 1e+21], "seebeck_coefficient_microvolt_per_K": {"300 K": [-378, -190, -58, null], "600 K": [-469, -275, -108, null], "900 K": [-424, -326, -148, null]}, "seebeck_coefficient_with_scattering_by_density_of_states_microvolt_per_K": {"300 K": [-332, -149, -34, null], "600 K": [-420, -227, -70, null], "900 K": [-448, -275, -102, null]}, "seebeck_coefficient_by_axis_microvolt_per_K": {"a": {"300 K": [-378, -190, -58, null], "600 K": [-470, -276, -109, null], "900 K": [-395, -327, -150, null]}, "c": {"300 K": [-378, -189, -57, null], "600 K": [-467, -273, -106, null], "900 K": [-500, -323, -143, null]}}, "conductivity_over_relaxation_time_1e18_per_ohm_m_s": {"300 K": [0.067, 0.67, 6.2, null], "600 K": [0.065, 0.64, 6.1, null], "900 K": [0.083, 0.62, 5.9, null]}, "conductivity_over_relaxation_time_by_axis_1e18_per_ohm_m_s": {"a": {"300 K": [0.07, 0.7, 6.5, null], "600 K": [0.068, 0.67, 6.4, null], "900 K": [0.089, 0.65, 6.2, null]}, "c": {"300 K": [0.061, 0.61, 5.5, null], "600 K": [0.058, 0.58, 5.4, null], "900 K": [0.069, 0.55, 5.1, null]}}, "undoped_seebeck_coefficient_microvolt_per_K": {"600 K": -388, "900 K": -256}, "undoped_seebeck_coefficient_with_scattering_by_density_of_states_microvolt_per_K": {"600 K": -753, "900 K": -502}, "undoped_seebeck_coefficient_by_axis_microvolt_per_K": {"a": {"600 K": -257, "900 K": -163}, "c": {"600 K": -816, "900 K": -566}}, "undoped_conductivity_over_relaxation_time_1e18_per_ohm_m_s": {"600 K": 0.0014, "900 K": 0.046}, "undoped_conductivity_over_relaxation_time_by_axis_1e18_per_ohm_m_s": {"a": {"600 K": 0.0016, "900 K": 0.053}, "c": {"600 K": 0.001, "900 K": 0.032}}, "undoped_carriers_of_each_sign_per_cm3": {"600 K": 1.7e+16, "900 K": 5.7e+17}, "fermi_level_above_the_conduction_band_bottom_eV": {"300 K": [-0.05, 0.02, 0.18, null], "600 K": [-0.15, -0.02, 0.17, null], "900 K": [-0.26, -0.09, 0.14, null]}, "conductivity_mass_in_electron_masses": {"300 K": [0.42, 0.42, 0.46, null], "600 K": [0.44, 0.44, 0.47, null], "900 K": [0.46, 0.46, 0.48, null]}, "seebeck_mass_in_electron_masses": {"300 K": [0.41, 0.41, 0.42, null], "600 K": [0.41, 0.42, 0.43, null], "900 K": [0.42, 0.42, 0.43, null]}, "highest_power_factor_over_relaxation_time_1e10_W_per_m_K2_s": {"300 K": 2.6, "600 K": 7.2, "900 K": 13}, "doping_at_that_power_factor_per_cm3": {"300 K": 2e+19, "600 K": 7e+19, "900 K": 1e+20}, "seebeck_coefficient_at_that_power_factor_microvolt_per_K": {"300 K": -128, "600 K": -134, "900 K": -138}, "gap_of_these_bands_eV": 0.92}, "ground_state": {"method": "r²SCAN+rVV10", "program": "dft", "energy_above_hull_meV_per_atom": 17, "magnetic_order": "none"}, "notes_on_the_results": {"notes": ["The undoped crystal's own electrons and holes change the coefficient by 10 μV/K or more up to 10¹⁸ per cm³ at 900 K, and the second set's often at heavier doping and lower temperature too. Those values hang on the gap, and on giving electrons and holes the same relaxation time. r²SCAN usually makes a gap too narrow. HSE06 gives these bands a gap of 1.70 eV.", "The bands have a gap of 0.92 eV, against a gap of 0.92 eV without spin–orbit coupling. Without spin–orbit coupling the ground state has a narrower gap, of 0.80 eV, but these bands' own was kept.", "Within 0.3 eV of their bottom, the conduction bands have minima at Γ (one valley).", "The sums count the calculated bands' states within 1.2 eV of the band edges, with BoltzTraP2's limit on the Fermi function's argument (fd._FD_XMAX) set to 60. For the second set, our script finds the mean squared velocity at each energy in bins of 0.005 meV, on up to eight randomly shifted k-meshes.", "BoltzTraP2 interpolated the bands from 259 k-points that symmetry leaves distinct, and misses further points near the edges by about 1 meV. The crystal's lattice planes lie up to 8.6 Å apart, so each k-point near a band edge was put on a line of 12 across the zone, at right angles to those planes. As a check, the sums were repeated with lines of half as many, and with a Fourier series that is smoother from one line to the next, each time with other random shifts. That changes the given tables of Seebeck coefficients and conductivities by 1% or less, with a coefficient's size taken as at least 86 μV/K and at most 500.", "The undoped values hang on the gap, and the coefficient above all on the assumption that electrons and holes have the same relaxation time. At 600 K they hold only for a perfect crystal, since a real one's defects can outnumber so few carriers. At 300 K so few carriers cross the gap that they aren't given.", "A null Seebeck coefficient at one doping is where the Fermi level would lie over 0.5 eV beyond the gap, which wasn't calculated.", "The remaining notes are on the crystal's structure and ground state.", "At its size, the gap in r²SCAN+rVV10 is typically 20 to 40% too narrow, by our tests, and can be under half the real one."]}, "run_times": {"this_property": ["r²SCAN single point, 2 runs (7 atoms): 6 s (36 k-points) and 8 s (147 k-points) on 4 vCPUs (AMD EPYC).", "r²SCAN single point with band energies, 2 runs (7 atoms, 100 k-points): 8 s (bands at 3 k-points) and 12 s (bands at 60 k-points) on 4 vCPUs (AMD EPYC).", "r²SCAN+SOC single point with band energies, 3 runs (7 atoms, 72 k-points): from 7 s (bands at 20 k-points) to 17 s (bands at 102 k-points) on 16 vCPUs (AMD EPYC), summing to 36 s.", "r²SCAN+SOC single point with band energies (7 atoms, 72 k-points, bands at 94 k-points): 95 s on 4 vCPUs (Intel Xeon).", "BoltzTraP2, band interpolation and Boltzmann transport, 3 runs (7 atoms, 4 bands): from 7 s (195 irreducible k-points) to 9 s (259 irreducible k-points) on 4 vCPUs (AMD EPYC), summing to 24 s.", "BoltzTraP2, band interpolation and search for valleys (7 atoms, 4 bands, 171 irreducible k-points): 2 s on 4 vCPUs (Intel Xeon).", "Together these used 20 vCPU-minutes."]}}